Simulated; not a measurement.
{"material": "amorphous SiO₂/largely crystalline HfO₂ with an oxide layer of 50% Li and 50% Sc", "family": "dipole layers between amorphous silica and largely crystalline hafnia", "design": {"dopant": "Sc", "codopant": "Li", "share": 50}, "added_cations_1e14_per_cm2": {"Li": 3.63, "Sc": 3.63}, "method": "Learned potentials made this structure. NEP89 quenched the two films, and PET-MAD relaxed them, and then, with every mass set to 25 u, melted the middle of the stack at 5000 K, held it at 3200 K for 4.5 ps, cooled it to 1400 K in 9 ps and then to 100 K, and relaxed it. r²SCAN at 500 eV (PAW, Γ point, dipole correction) then relaxed it for up to 12 steps, towards 0.12 eV/Å. Atoms tagged 0 stayed where the potentials put them, and those tagged 2 moved as one body. The undoped stacks' and crystalline oxides' values were calculated beforehand in the DFT code, with the same PAW files. A threshold shift is the vacuum step of a blank, which is the same stack with a layer of HfO₂, less this stack's.", "check_against_measurements": "This method missed its check: for six elements, differences between mean shifts were 0.32 V off, where 0.25 was allowed and predicting no change gives 0.44. That supports a large change's direction, and not its size. The other quantities are unchecked. No measured shift was compared for Li. Measured with Sc alone, in other stacks: −0.05 V for a whole film of its oxide, with fixed charge taken out (Adachi et al., ECS Transactions 11(4), 157, 2007).", "limits": "There is no silicon channel, gate metal or fixed charge, and the layer was put at the interface by hand. The potentials have no explicit long-range electrostatics. PET-MAD's energies favour large dipoles more than r²SCAN's do, so it probably exaggerates differences between layers. The slab's free faces can set its gap. The melt's height is fixed by an assumed volume for each oxide, which the added thickness mostly repeats.", "note": "This is one small glass. Its step scatters from glass to glass by 0.6 to 1.2 V, depending on the layer, so only the mean of many is a prediction. A state's shares are as the DFT code divides it among the atoms, and another division would give other shares.", "zero_of_the_shifts": "The blank only adds HfO₂ to HfO₂, which should shift nothing, yet its vacuum step lies 0.26 ± 0.05 V from that of the stack with no layer, for an unknown cause. So the zero of these shifts is unsure by about that much, and those from the blank were mostly more negative than the measured ones.", "threshold_shift_of_all_cells_V": {"mean": -0.654, "standard_error": 0.082, "cells": 128, "mean_from_the_stack_with_no_layer": -0.389}, "r2SCAN": {"vacuum_step_hafnia_less_silica_eV": -1.353, "slab_gap_eV": 3.792, "highest_filled_state_shares": {"O": 0.93, "Si": 0.04, "Hf": 0.0, "Sc": 0.02, "Li": 0.01}, "lowest_empty_state_shares": {"O": 0.38, "Si": 0.0, "Hf": 0.61, "Sc": 0.0, "Li": 0.0}, "threshold_shift_V": -1.033, "largest_force_left_eV_per_angstrom": 0.423, "dopants": {"Li": {"effective_coordination_number": 2.76, "oxygen_bond_angstrom": 1.946, "share_of_its_oxygens_on_Si": 0.82, "share_of_its_oxygens_on_Hf": 0.18}, "Sc": {"effective_coordination_number": 3.94, "oxygen_bond_angstrom": 2.005, "share_of_its_oxygens_on_Si": 0.62, "share_of_its_oxygens_on_Hf": 0.44}}, "Si_O_Si_bridges": 38, "oxygens_on_one_Si": 20, "O_O_bonds": 0}, "structure_from_the_learned_potentials": {"cell_angstrom": [10.5, 10.5, 28.0], "elements": "O Si Si Si O O O Si O O O Si Si O Si O Si Si Si O Si O O Si O O O Si Si O O O O O Si O O Si O O Si O O O O Si O O Si O O O O Si O Si O O O Si Si O O Si O O O O O O O O Hf O O Hf O O O O Hf O O Hf Hf O Hf O O O Hf O Hf O O O O O Hf O Hf O O O Hf O O Hf O O Hf Hf O O Hf O O O O Hf Hf O O O O Hf O Hf O O Hf O O O Hf O O O Hf O Hf O O Hf Sc O Sc O Li O O O Li O Li Li Sc O Sc O", "tags": "1110001111100100011011100101100111000101100000110010101100000111001000012121221112122112221111122121211122121111212222112211112222121122222211211111111111111111", "positions_angstrom": [[6.25, 9.187, 15.382], [3.243, 4.721, 11.092], [6.659, 7.053, 9.138], [1.159, 3.825, 5.947], [6.919, 7.622, 5.963], [6.469, 1.469, 6.184], [10.11, 4.014, 9.786], [0.287, 4.136, 11.296], [10.451, 0.51, 10.491], [7.99, 9.955, 10.671], [4.277, 9.451, 11.229], [8.874, 3.632, 6.272], [10.361, 4.846, 8.448], [3.209, 1.986, 13.724], [3.841, 4.795, 5.751], [1.033, 4.197, 7.534], [7.846, 0.888, 6.862], [7.25, 0.722, 9.987], [4.093, 0.114, 10.036], [4.77, 3.497, 5.352], [8.643, 2.096, 12.389], [1.872, 9.228, 10.251], [9.998, 8.628, 11.703], [8.081, 8.376, 6.847], [1.217, 0.791, 8.184], [9.925, 3.081, 12.157], [1.856, 8.238, 7.365], [10.117, 7.027, 14.509], [0.91, 10.241, 9.424], [8.982, 2.022, 6.566], [10.392, 9.069, 8.816], [4.097, 4.633, 12.456], [5.739, 7.584, 10.338], [4.198, 7.477, 12.601], [2.26, 1.358, 7.081], [3.602, 4.779, 7.35], [3.718, 9.927, 8.574], [9.448, 10.092, 11.389], [2.317, 4.683, 5.158], [7.794, 2.011, 10.924], [3.446, 1.047, 14.958], [7.567, 8.204, 8.406], [1.594, 2.268, 5.932], [10.159, 4.002, 5.321], [4.715, 6.122, 5.429], [6.066, 3.047, 6.235], [2.719, 6.207, 10.72], [5.657, 0.671, 9.948], [0.318, 7.854, 7.84], [0.245, 6.421, 8.614], [5.099, 1.14, 15.323], [8.157, 9.908, 6.305], [3.188, 9.964, 14.571], [4.162, 3.597, 8.292], [0.068, 5.683, 11.633], [5.307, 8.288, 11.727], [7.372, 3.883, 5.711], [3.384, 2.216, 7.893], [7.768, 0.681, 8.447], [3.17, 9.232, 7.198], [5.41, 7.195, 6.439], [4.074, 4.051, 9.831], [7.735, 6.051, 9.868], [6.173, 0.209, 16.04], [5.585, 6.609, 7.954], [2.811, 0.039, 6.305], [3.048, 1.173, 10.483], [9.612, 7.793, 6.719], [8.996, 4.578, 7.595], [4.389, 8.449, 6.507], [5.712, 3.369, 7.807], [1.141, 7.545, 14.121], [4.055, 0.015, 22.413], [10.169, 1.733, 15.356], [5.527, 0.016, 21.028], [0.125, 9.049, 17.739], [2.762, 8.773, 22.785], [8.047, 7.015, 20.834], [6.682, 6.781, 16.994], [10.174, 5.663, 15.409], [0.771, 1.668, 16.994], [8.051, 3.516, 20.835], [6.662, 8.559, 12.571], [4.055, 3.516, 22.416], [6.639, 5.269, 21.319], [3.263, 8.731, 17.447], [0.277, 5.147, 17.219], [5.522, 7.017, 21.026], [10.456, 1.766, 22.836], [10.456, 8.767, 22.838], [7.755, 10.432, 18.556], [9.274, 5.567, 18.503], [8.114, 3.616, 18.676], [7.194, 3.754, 16.873], [1.711, 5.297, 19.063], [2.802, 0.017, 20.827], [5.203, 8.765, 22.841], [1.338, 8.701, 19.249], [9.307, 3.516, 22.416], [6.682, 8.66, 19.231], [1.389, 5.27, 21.314], [1.565, 1.888, 19.039], [1.173, 7.123, 17.141], [4.645, 4.496, 15.366], [1.392, 1.768, 21.312], [0.271, 7.019, 21.023], [6.776, 5.15, 19.169], [6.642, 1.766, 21.321], [8.778, 8.517, 17.996], [0.919, 9.866, 16.152], [5.156, 8.164, 17.027], [7.758, 6.935, 18.716], [5.527, 3.517, 21.029], [4.542, 3.51, 18.146], [1.391, 8.768, 21.311], [0.276, 0.018, 21.022], [10.454, 5.268, 22.838], [5.2, 5.267, 22.842], [7.642, 0.827, 16.321], [2.712, 3.459, 18.709], [9.305, 7.017, 22.415], [8.053, 0.01, 20.835], [4.371, 6.456, 18.067], [1.632, 3.7, 16.999], [9.794, 0.372, 18.09], [2.374, 8.49, 15.505], [2.8, 3.518, 20.831], [9.31, 0.014, 22.415], [8.014, 5.269, 22.789], [8.016, 1.768, 22.79], [7.387, 7.854, 14.278], [2.76, 5.272, 22.785], [9.692, 3.233, 17.459], [7.257, 1.799, 19.116], [6.641, 8.767, 21.319], [2.796, 7.026, 20.829], [0.275, 3.519, 21.023], [2.764, 1.769, 22.784], [4.052, 7.018, 22.414], [5.204, 1.766, 22.841], [2.61, 7.175, 18.69], [4.091, 7.377, 15.453], [8.014, 8.766, 22.792], [5.482, 4.841, 17.062], [2.401, 7.919, 11.549], [1.866, 3.77, 11.301], [9.108, 6.89, 11.342], [8.97, 6.771, 13.334], [2.564, 1.956, 12.014], [9.269, 8.247, 15.23], [7.827, 2.579, 13.669], [6.462, 6.225, 14.235], [7.822, 4.181, 9.422], [9.2, 0.549, 12.714], [10.069, 10.449, 14.721], [4.506, 3.234, 13.818], [4.58, 5.939, 13.978], [5.824, 10.181, 17.55], [8.427, 2.578, 15.571], [2.633, 1.387, 16.317]]}, "structure_after_r2SCAN": {"cell_angstrom": [10.5, 10.5, 28.0], "elements": "O Si Si Si O O O Si O O O Si Si O Si O Si Si Si O Si O O Si O O O Si Si O O O O O Si O O Si O O Si O O O O Si O O Si O O O O Si O Si O O O Si Si O O Si O O O O O O O O Hf O O Hf O O O O Hf O O Hf Hf O Hf O O O Hf O Hf O O O O O Hf O Hf O O O Hf O O Hf O O Hf Hf O O Hf O O O O Hf Hf O O O O Hf O Hf O O Hf O O O Hf O O O Hf O Hf O O Hf Sc O Sc O Li O O O Li O Li Li Sc O Sc O", "tags": "1110001111100100011011100101100111000101100000110010101100000111001000012121221112122112221111122121211122121111212222112211112222121122222211211111111111111111", "positions_angstrom": [[5.63, 8.964, 15.374], [2.992, 4.619, 10.959], [6.563, 7.138, 9.155], [1.159, 3.825, 5.947], [6.919, 7.622, 5.963], [6.469, 1.469, 6.184], [9.945, 4.139, 9.816], [0.085, 4.275, 11.319], [10.399, 0.48, 10.474], [7.733, 10.114, 10.702], [4.488, 9.794, 11.282], [8.874, 3.632, 6.272], [10.361, 4.846, 8.448], [2.237, 1.916, 13.669], [3.841, 4.795, 5.751], [1.033, 4.197, 7.534], [7.846, 0.888, 6.862], [7.078, 0.882, 9.903], [4.02, 0.197, 10.002], [4.77, 3.497, 5.352], [8.39, 2.258, 12.289], [1.816, 9.088, 10.29], [9.692, 8.698, 11.723], [8.081, 8.376, 6.847], [1.217, 0.791, 8.184], [9.617, 3.341, 12.198], [1.856, 8.238, 7.365], [9.516, 6.639, 14.653], [0.967, 10.243, 9.465], [8.982, 2.022, 6.566], [10.392, 9.069, 8.816], [3.634, 4.619, 12.427], [5.532, 7.715, 10.243], [3.73, 7.529, 12.302], [2.26, 1.358, 7.081], [3.602, 4.779, 7.35], [3.718, 9.927, 8.574], [9.249, 10.192, 11.313], [2.317, 4.683, 5.158], [7.682, 2.198, 10.758], [2.562, 0.855, 14.8], [7.567, 8.204, 8.406], [1.594, 2.268, 5.932], [10.159, 4.002, 5.321], [4.715, 6.122, 5.429], [6.066, 3.047, 6.235], [2.467, 6.028, 10.415], [5.484, 0.994, 9.76], [0.318, 7.854, 7.84], [0.245, 6.421, 8.614], [4.214, 0.762, 15.044], [8.157, 9.908, 6.305], [2.058, 9.871, 14.267], [4.162, 3.597, 8.292], [-0.022, 5.864, 11.675], [5.008, 8.336, 11.655], [7.372, 3.883, 5.711], [3.384, 2.216, 7.893], [7.768, 0.681, 8.447], [3.17, 9.232, 7.198], [5.41, 7.195, 6.439], [3.991, 3.936, 9.851], [7.574, 6.138, 9.983], [5.376, 0.029, 15.852], [5.585, 6.609, 7.954], [2.811, 0.039, 6.305], [2.721, 1.016, 10.368], [9.612, 7.793, 6.719], [8.996, 4.578, 7.595], [4.389, 8.449, 6.507], [5.712, 3.369, 7.807], [0.475, 7.227, 14.247], [2.997, -0.296, 22.233], [9.466, 1.63, 15.231], [4.469, -0.295, 20.848], [-0.9, 8.595, 17.463], [1.704, 8.461, 22.605], [6.99, 6.703, 20.654], [5.83, 6.566, 16.808], [9.462, 5.155, 15.284], [-0.101, 1.24, 16.91], [6.993, 3.204, 20.655], [6.303, 8.309, 12.657], [2.997, 3.204, 22.236], [5.581, 4.957, 21.14], [2.424, 8.518, 17.398], [-0.582, 4.753, 17.177], [4.464, 6.705, 20.846], [9.398, 1.454, 22.656], [9.398, 8.455, 22.659], [6.866, 10.196, 18.441], [8.325, 5.257, 18.349], [7.141, 3.334, 18.492], [6.297, 3.571, 16.689], [0.79, 4.968, 18.898], [1.744, -0.295, 20.648], [4.145, 8.453, 22.661], [0.302, 8.355, 19.033], [8.249, 3.204, 22.236], [5.514, 8.288, 18.982], [0.331, 4.958, 21.134], [0.611, 1.565, 18.913], [0.334, 6.776, 16.991], [3.642, 4.575, 15.26], [0.334, 1.456, 21.133], [-0.787, 6.707, 20.843], [5.779, 4.87, 19.002], [5.584, 1.454, 21.141], [7.866, 8.297, 18.324], [0.099, 9.673, 16.133], [4.37, 8.045, 17.072], [6.827, 6.619, 18.571], [4.469, 3.205, 20.849], [3.63, 3.262, 17.96], [0.333, 8.457, 21.132], [-0.782, -0.294, 20.842], [9.396, 4.956, 22.659], [4.142, 4.956, 22.662], [6.775, 0.767, 16.065], [1.814, 3.111, 18.555], [8.247, 6.705, 22.236], [6.995, -0.302, 20.656], [3.479, 6.239, 17.908], [0.748, 3.331, 16.885], [8.808, 0.027, 17.837], [1.619, 8.391, 15.444], [1.742, 3.207, 20.652], [8.252, -0.298, 22.235], [6.956, 4.957, 22.61], [6.958, 1.457, 22.611], [6.78, 7.554, 14.438], [1.702, 4.96, 22.605], [8.786, 2.908, 17.39], [6.308, 1.53, 18.964], [5.583, 8.455, 21.139], [1.738, 6.714, 20.65], [-0.783, 3.207, 20.844], [1.706, 1.457, 22.604], [2.994, 6.706, 22.234], [4.146, 1.454, 22.662], [1.683, 6.909, 18.526], [3.408, 7.459, 15.283], [6.956, 8.454, 22.612], [4.564, 4.655, 16.951], [1.825, 7.559, 11.384], [1.595, 3.703, 11.209], [8.793, 6.961, 11.464], [8.462, 6.704, 13.397], [1.985, 1.785, 11.825], [8.624, 7.655, 15.649], [7.396, 2.636, 13.459], [5.841, 5.969, 14.139], [7.802, 4.228, 9.523], [9.066, 0.754, 12.571], [10.264, 10.92, 14.101], [3.333, 3.336, 13.843], [3.939, 5.999, 13.876], [4.977, 10.098, 17.39], [7.698, 2.456, 15.412], [1.842, 1.088, 16.236]]}, "run_times": ["melt and quench of 2 cells with the learned potential PET-MAD, 64 runs (160 atoms): 2,253 to 5,041 s each on 4 vCPUs (AMD EPYC, Intel Xeon).", "r²SCAN relaxation, 128 runs (160 atoms): 98 to 742 s each on 16 vCPUs (AMD EPYC, Intel Xeon).", "HSE06 single point, 4 runs (160 atoms): 437 to 565 s each on 16 vCPUs (AMD EPYC)."]}